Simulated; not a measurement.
{"material": "amorphous Si₄₈Se₅₂", "nominal_atomic_percent": {"Se": 52.0, "Si": 48.0}, "how_its_cells_were_made": "A learned potential (a NEP) cooled 6 melts of about 100 atoms (starting temperature 1200 K) at 0.7 K/ps, under 0.3 GPa, and another, PET-MAD, annealed them. VASP, in r²SCAN+rVV10 without spin, then relaxed each glass's atoms and volume at 0 K. The melts were cooled under a load, which was chosen to bring six trial glasses near their measured densities. So fast a quench leaves more disorder than a real glass has, and the composition may really crystallise or unmix.", "cell": "Number 5 of 6. One cell's values scatter about the glass's.", "atoms_in_the_cell": {"Se": 52, "Si": 48}, "structure": {"method": "A learned potential's quench, last relaxed in r²SCAN+rVV10 by our DFT code.", "cubic_cell_side_angstrom": 14.139, "positions_angstrom": {"Se": [[13.3, 7.28, 2.63], [0.22, 8.65, 5.8], [13.82, 1.08, 1.45], [7.47, 1.18, 8.45], [6.32, 7.62, 1.9], [4.18, 13.75, 1.48], [13.74, 8.96, 9.71], [3.05, 9.56, 3.09], [7.49, 6.43, 7.74], [13.17, 4.1, 3.55], [8.78, 10.05, 2.98], [3.8, 4.19, 12.56], [7.81, 10.23, 6.42], [0.29, 8.76, 13.67], [4.67, 4.03, 7.47], [1.67, 1.26, 13.09], [2.27, 6.8, 7.77], [14.1, 12.02, 6.75], [10.46, 3.7, 6.19], [3.33, 12.61, 7.52], [7.16, 2.3, 11.84], [3.86, 1.67, 9.76], [13.29, 4.69, 9.18], [9.68, 3.04, 2.79], [10.93, 8.12, 5.3], [5.39, 13.01, 11.87], [3.98, 2.08, 4.48], [10.09, 8.27, 9.19], [4.89, 9.34, 8.31], [11.58, 13.19, 13.98], [7.16, 4.37, 4.65], [10.85, 11.82, 5.71], [5.09, 7.27, 5.19], [8.95, 13.65, 3.2], [9.7, 4.33, 10.27], [6.74, 5.78, 12.31], [6.27, 2.92, 1.61], [0.72, 13.82, 10.05], [12.58, 10.89, 3.07], [3.21, 5.48, 2.45], [1.86, 7.02, 11.3], [5.43, 9.07, 12.54], [8.07, 11.11, 10.5], [8.04, 11.77, 0.03], [12.34, 2.26, 11.94], [11.33, 1.27, 8.74], [1.91, 13.21, 3.98], [12.02, 0.81, 4.97], [11.74, 11.93, 9.6], [9.65, 6.49, 1.46], [1.2, 1.53, 7.08], [5.68, 12.89, 4.77]], "Si": [[12.8, 8.85, 4.14], [9.21, 8.02, 11.28], [9.13, 5.74, 12.03], [5.99, 5.43, 6.3], [10.37, 11.19, 13.98], [9.57, 12.32, 9.22], [3.25, 6.73, 0.51], [8.98, 12.14, 6.98], [1.59, 1.69, 9.31], [4.01, 14.04, 3.74], [3.55, 1.98, 12.02], [10.8, 10.02, 1.88], [11.9, 4.33, 10.96], [1.26, 6.67, 13.48], [6.82, 7.83, 11.18], [9.65, 10.01, 5.09], [12.22, 5.68, 12.85], [11.5, 7.84, 1.33], [2.04, 11.82, 5.82], [10.54, 1.44, 6.59], [2.28, 9.54, 5.26], [7.27, 0.4, 4.51], [13.09, 3.12, 1.45], [9.36, 0.46, 9.59], [4.08, 7.58, 2.53], [11.42, 2.91, 4.27], [3.65, 8.26, 6.71], [10.78, 2.89, 0.77], [8.2, 13.97, 1.1], [0.91, 3.68, 10.26], [0.33, 3.04, 12.43], [5.82, 7.36, 9.04], [6.03, 0.78, 0.85], [4.02, 5.75, 8.86], [9.99, 0.77, 13.94], [2.77, 5.03, 10.69], [8.45, 0.29, 6.55], [5.52, 0.98, 12.75], [8.82, 0.7, 11.87], [12.29, 7.98, 13.28], [5.41, 7.25, 13.96], [7.63, 12.75, 12.01], [6.14, 2.44, 3.86], [1.23, 13.5, 7.87], [10.8, 9.51, 12.27], [10.25, 5.01, 13.93], [11.77, 9.68, 10.1], [14.05, 4.73, 13.98]]}}, "density": {"method": "The volume that VASP's r²SCAN+rVV10 gave after the learned potential's quench.", "known_error": "It was about 4% under the measured density in 32 chalcogenide glasses and films.", "g_per_cm3": 3.2}, "thermal_conductivity": {"method": "Calculated by the harmonic theory of Allen and Feldman, in r²SCAN+rVV10 without spin, by our plane-wave PAW DFT code. That relaxed the cell's atoms again at its volume, to 0.003 eV/Å, and found its force constants by perturbation theory, at 300 eV and Γ. They were interpolated to 4×4×4 wavevectors, with the long-ranged forces of the Born charges. A mode's diffusivity sums its couplings to the others by the heat flux, and we gave that sum's delta function a Gaussian's standard deviation of 0.6 meV, which is four spacings of the lower half of the modes. The modes have Bose–Einstein statistics, and the structure is frozen at every temperature. Anharmonicity, the long free paths of sound waves, any electrons' heat and a film's interfaces are left out.", "known_error": "It usually reads low, and it failed its check on changes. For about 35 chalcogenide glasses and films at room temperature, it gave a median of about 0.75 of the measured value, and 0.6 to 1.15 for eight in ten. Most bulk selenides read about 0.7, as did Ge₂Sb₂Te₅, the best-measured film, while one laboratory's films and two Te-rich glasses mostly read high. It followed the changes among bulk Ge–Ga–Se glasses, but among like tellurides it did worse than assuming none. Other temperatures are unchecked, and many such glasses soften or crystallise below 600 K.", "at_300_k_w_per_m_k": 0.195, "along_x_y_and_z_at_300_k_w_per_m_k": [0.177, 0.179, 0.228], "by_temperature_w_per_m_k": {"100 K": 0.148, "150 K": 0.169, "200 K": 0.182, "250 K": 0.19, "300 K": 0.195, "400 K": 0.2, "500 K": 0.203, "600 K": 0.205}}, "dielectric_response": {"method": "Perturbation theory in r²SCAN+rVV10 by our DFT code, on one shifted k-point, with the ions' part from the harmonic modes at Γ. One soft mode can dominate that part in a cell.", "known_error": "These weren't checked against measurements, and defect levels in a quenched cell's gap can inflate them. In 99 chalcogenide cells the electronic constant was a median 6% above that of a method in VASP, and the static one 9%.", "electronic_dielectric_constant": 6.2, "static_dielectric_constant": 10.4, "mean_born_charges_e": {"Se": -1.27, "Si": 1.37}}, "run_times": ["r²SCAN+rVV10 relaxation, perturbation theory with a field and Allen–Feldman sums in our DFT code (100 atoms): 765 s on 16 vCPUs (AMD EPYC)."]}